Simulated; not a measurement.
{"material": "amorphous Ti₅₆Ca₃₂Fe₁₂", "nominal_atomic_percent": {"Ca": 32.0, "Fe": 12.0, "Ti": 56.0}, "how_its_cells_were_made": "The learned potential PET-OMat-S 1.0 cooled 6 melts of about 100 atoms (starting temperature 1600 to 1800 K) at 17 to 19 K/ps, with its pressure corrected to DFT's, to 45% of their starting temperature, and then to 300 K in a few ps. VASP, in r²SCAN at one k-point, with collinear spin from a ferromagnetic start, then relaxed each glass's atoms and volume at 0 K. So fast a quench leaves more disorder than a real glass has, and the composition may really crystallise or unmix.", "caution": "Some of these results are doubtful; see the notes after them.", "cell": "Number 4 of 4. One cell's values scatter about the glass's.", "atoms_in_the_cell": {"Ca": 32, "Fe": 12, "Ti": 56}, "structure": {"method": "A learned potential's quench, relaxed in r²SCAN by VASP.", "cubic_cell_side_angstrom": 13.484, "positions_angstrom": {"Ca": [[8.15, 3.23, 11.23], [12.13, 2.63, 12.5], [5.2, 2.22, 3.29], [0.51, 3.36, 8.9], [2.68, 9.31, 11.09], [13.27, 11.27, 9.49], [1.43, 0.08, 7.46], [10.96, 0.79, 9.41], [3.11, 6.2, 7.81], [8.09, 13.14, 11.78], [6.5, 8.57, 7.07], [4.53, 6.78, 12.72], [6.72, 9.53, 11.04], [9.73, 7.78, 8.35], [2.83, 3.11, 5.69], [4.96, 2.92, 13.02], [11.45, 1.64, 5.92], [10.09, 10.44, 10.3], [4.59, 12.7, 11.04], [4.69, 13.04, 6.47], [4.79, 2.6, 8.99], [7.42, 1.68, 5.93], [12.39, 5.47, 6.41], [7.59, 12.31, 8.3], [6.31, 5.35, 5.28], [1.54, 4.75, 12.34], [9.21, 4.16, 7.71], [3.29, 9.98, 7.63], [6.64, 6.02, 9.86], [13.47, 7.67, 9.48], [1.25, 0.51, 11.65], [11.1, 5.37, 10.76]], "Fe": [[13.41, 12.18, 3.35], [11.33, 0.68, 0.9], [9.71, 7.33, 0.76], [0.61, 10.41, 6.71], [2.0, 8.65, 3.47], [2.61, 8.94, 0.57], [11.73, 7.73, 4.94], [12.09, 8.57, 1.14], [3.65, 5.36, 3.58], [5.98, 10.38, 2.62], [2.13, 12.54, 2.19], [10.91, 11.43, 4.22]], "Ti": [[1.79, 11.04, 4.65], [3.45, 10.29, 2.39], [8.88, 1.32, 3.0], [10.27, 8.44, 2.8], [11.59, 10.97, 1.58], [2.46, 3.68, 2.41], [4.81, 9.76, 0.11], [0.1, 4.77, 1.76], [6.74, 12.7, 3.16], [2.48, 6.73, 1.93], [9.65, 9.93, 0.12], [9.49, 6.79, 5.14], [9.65, 9.7, 5.39], [5.49, 5.26, 2.07], [2.88, 0.96, 1.2], [4.78, 10.09, 4.64], [1.0, 8.3, 5.65], [3.94, 12.72, 3.57], [11.21, 5.72, 3.09], [9.51, 3.88, 4.25], [11.96, 6.34, 0.38], [11.61, 0.14, 3.14], [9.33, 1.93, 0.29], [12.74, 12.09, 5.68], [11.29, 12.52, 12.59], [9.79, 4.88, 0.52], [7.19, 11.09, 0.67], [9.4, 12.78, 1.27], [12.59, 9.78, 4.1], [7.5, 8.24, 0.99], [11.16, 2.97, 2.12], [9.23, 12.78, 4.98], [5.03, 7.98, 2.38], [8.25, 6.21, 2.69], [7.0, 0.83, 0.99], [12.06, 9.38, 6.83], [0.24, 1.79, 1.76], [1.33, 0.56, 3.94], [7.3, 8.69, 3.92], [0.63, 7.9, 13.32], [13.32, 10.55, 12.75], [8.98, 7.37, 12.12], [4.88, 12.48, 0.88], [7.14, 11.13, 5.28], [10.49, 11.69, 7.21], [7.92, 3.55, 2.04], [13.48, 12.78, 0.92], [11.57, 8.54, 12.26], [3.65, 7.46, 4.73], [7.32, 5.48, 0.05], [2.46, 11.46, 0.05], [1.45, 5.7, 4.31], [13.39, 7.43, 2.81], [8.84, 10.83, 2.96], [0.74, 10.11, 1.87], [13.36, 3.35, 3.89]]}}, "density": {"method": "The volume that VASP's r²SCAN gave after the learned potential's quench.", "known_error": "Against 31 measured amorphous metals it was 3% high on average, and its root-mean-square error in a change was 9%.", "g_per_cm3": 3.14}, "notes_on_the_results": {"caution": ["Some or all of this alloy's cells have partly unmixed, into domains about as wide as a cell. So the values can depend on the cell's size, and needn't be a uniform glass's."]}}